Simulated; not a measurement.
{"formula": "CoV2O6", "space_group": "P2_1/c", "property": "Bader charges", "method": {"name": "r²SCAN+U (U = 2.3 eV on Co and 1 eV on V), with Bader's analysis of the density", "program": "our DFT code", "known_error": "In our tests on over 100 crystals, our DFT code's and VASP's mean charges of an element differed by 0.01 e in the median, and by about 0.3 e at most, in perchlorates, where our DFT code's match a calculation with all the electrons."}, "notes": ["A Bader charge is not an oxidation state: in a salt it's usually smaller, and in an alloy it also counts how the atoms share the space.", "Our own script averages the atoms' charges, and gives any maximum of the density on a bond between two like atoms of a non-metal or metalloid to those atoms.", "The remaining notes are on the crystal's structure and ground state.", "In our tests on oxides, the gap in r²SCAN with a U missed measured ones by 0.5 eV on average, and was about as often too wide as too narrow.", "r²SCAN+U can choose the wrong magnetic order, or give one to a crystal that really has none."], "caution": "The crystal's structure or ground state is in some doubt; see the notes after the results.", "structure": {"cell": {"a": 4.639, "b": 4.624, "c": 9.756, "beta": 117.61}, "sites": [["Co", "2a", 0, 0, 0], ["V", "4e", 0.3319, 0.0746, 0.3307], ["O", "4e", 0.0093, 0.7135, 0.3172], ["O", "4e", 0.3203, 0.1959, 0.496], ["O", "4e", 0.3776, 0.7037, 0.6784]], "relaxed_in": "r²SCAN+U (U = 2.3 eV on Co and 1 eV on V)", "starting_structure": "a guess, made by putting other elements into another crystal's structure, and relaxing or resizing it with learned potentials"}, "values": {"mean_charges_e": {"Co": 1.5, "V": 2.35, "O": -1.03}, "mean_basin_volumes_Å3": {"Co": 8.6, "V": 6.5, "O": 11.9}}, "ground_state": {"method": "r²SCAN+U", "program": "our DFT code", "energy_above_hull_meV_per_atom": 32, "magnetic_order": "antiferromagnetic"}, "notes_on_the_results": {"notes": ["The remaining notes are on the crystal's structure and ground state.", "The crystal lies 32 meV per atom above another structure of this formula, one from the Materials Project in space group C2/m.", "Another structure of this formula, a measured one (COD 2002873) in space group P-1, lies 29 meV per atom below the crystal."]}, "run_times": {"this_property": ["Our DFT code, r²SCAN+U single point with Bader charges (36 atoms, 112 k-points, spin-polarised): 51 s on 16 vCPUs (AMD EPYC)."]}}